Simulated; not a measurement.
{"formula": "Pb2LaSbO6", "space_group": "R-3", "property": "band gap", "method": {"name": "HSE06, without phonons or spin–orbit coupling, but for the values that name the coupling", "program": "dft", "known_error": "In our tests on 56 compounds of Tl, Pb or Bi, HSE06 without spin–orbit coupling missed the measured gap by 0.5 eV on average, and was usually too wide."}, "notes": ["The change that spin–orbit coupling makes to the gap is from HSE06 made self-consistent with it.", "In our tests on 16 gaps under 4 eV, HSE06 with the coupling was 0.2 eV narrower than measured on average, and it can be 1 eV narrower in an ionic crystal.", "Coordinates of k are in the reciprocal axes of the conventional cell."], "caution": "The crystal's structure or ground state is in some doubt; see the notes after the results.", "values": {"band_gap_eV": 4.0, "gap_type": "direct", "valence_top_at": "zone-boundary point k = (0, 0.5, 1)", "conduction_bottom_at": "zone-boundary point k = (0, 0.5, 1)", "least_direct_gap_eV": 4.0, "band_gap_with_spin_orbit_eV": 3.78, "least_direct_gap_with_spin_orbit_eV": 3.78}, "structure": {"cell": {"a": 6.214, "c": 14.032}, "sites": [["Pb", "6c", 0, 0, 0.2729], ["La", "3a", 0, 0, 0], ["Sb", "3b", 0, 0, 0.5], ["O", "18f", 0.0534, 0.4499, 0.254]], "relaxed_in": "r²SCAN", "starting_structure": "a calculated one, made by putting other elements into a structure from the Materials Project or the Crystallography Open Database and relaxing it with the learned potential PET-OMat"}, "ground_state": {"method": "r²SCAN", "program": "dft", "energy_above_hull_meV_per_atom": 42, "band_gap_eV": 3.34, "band_gap_with_spin_orbit_eV": 3.11, "magnetic_order": "none"}, "notes_on_the_results": {"notes": ["The remaining notes are on the crystal's structure and ground state.", "Another structure of this formula, one built by analogy with a form of Pb₂TmSbO₆, in space group C2/c, lies 8 meV per atom below the crystal."]}, "run_times": {"this_property": ["HSE06 single point with band energies (10 atoms, 50 k-points, bands at 4 k-points): 13 s on 16 vCPUs (Intel Xeon).", "HSE06 single point with band energies (10 atoms, 3×3×3 k-mesh, bands at 1 k-point): 4 s on 16 vCPUs (AMD EPYC).", "HSE06+SOC single point with band energies (10 atoms, 3×3×3 k-mesh, bands at 1 k-point): 21 s on 16 vCPUs (AMD EPYC).", "Together these used 10 vCPU-minutes."]}}